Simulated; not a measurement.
{"formula": "YAu3", "space_group": "Pmmn", "property": "relaxed structure and ground state", "method": {"name": "rVV10", "program": "VASP 6.6.1", "in_general": "The crystal is relaxed with density functional theory in VASP, a plane-wave PAW code, using rVV10, a nonlocal van der Waals functional, with spin. DFT starts from a learned potential's guess (PET-MAD or PET-OMat) where that lies near the starting structure, and from the starting structure too where the guess goes far. A few collinear magnetic orders are tried wherever a moment survives, and the relaxation keeps the starting symmetry unless such an order lowers it. All this is at 0 K, for perfectly ordered crystals, without zero-point energy, spin–orbit coupling or a Hubbard U. VASP gives the energies, forces and stresses, and our own optimiser moves the atoms and the cell, with the stress corrected for the finite cutoff."}, "structure": {"origin_choice": 2, "cell": {"a": 5.078, "b": 6.293, "c": 5.199}, "sites": [["Y", "2a", 0.25, 0.25, 0.158], ["Au", "2b", 0.25, 0.75, 0.1681], ["Au", "4e", 0.25, 0.5057, 0.664]], "relaxed_in": "rVV10", "starting_structure": "a calculated one from the Materials Project", "before_relaxation": {"space_group": "Pmmn", "origin_choice": 2, "cell": {"a": 5, "b": 6.228, "c": 5.103}, "sites": [["Y", "2a", 0.25, 0.25, 0.1555], ["Au", "2b", 0.25, 0.75, 0.1691], ["Au", "4e", 0.25, 0.5077, 0.6614]]}}, "values": {"volume_Å3_per_atom": 20.77, "density_g_per_cm3": 13.59, "formation_energy_eV_per_atom": -0.745, "band_gap_eV": 0.0, "magnetic_order": "none"}, "notes_on_the_results": {"notes": ["Relaxed YAu₃: space group Pmmn, 8 atoms in the primitive cell, 20.77 Å³ per atom, 13.59 g/cm³", "Neighbours: Y has 12 Au at 3.03 to 3.15 Å [anticuboctahedron]. Au1 has 8 Au (2 at 3.00, 2 at 3.04 and 4 at 3.13 Å) and 4 Y (2 at 3.05 and 2 at 3.15 Å) [anticuboctahedron]. Au2 has 8 Au at 3.00 to 3.22 Å and 4 Y (1 at 3.03, 1 at 3.08 and 2 at 3.11 Å) [anticuboctahedron].", "Formation energy: −0.745 eV per atom, from hcp Y (space group P6_3/mmc) and fcc Au (space group Fm-3m).", "Magnetism: no moments. No lower state came from starting with parallel spins.", "Band gap (rVV10): none, so it is a metal. The density of states at the Fermi level, averaged over about 0.1 eV, is 0.37 per eV per atom."]}, "run_times": {"this_calculation": ["VASP, rVV10 single point, 4 runs (8 atoms): from 92 s (36 k-points, spin-polarised, light settings) to 3.9 min (150 k-points, spin-polarised, light settings) on 16 vCPUs, summing to 10 min.", "The learned potential PET-OMat, finite-difference Hessian to precondition DFT's relaxation, 2 runs (8 atoms): 8 to 9 s each on 4 vCPUs (AMD EPYC).", "VASP, rVV10 relaxation, 2 runs (8 atoms): 7.0 min (120 k-points, 5 steps) and 14 min (256 k-points, 6 steps) on 16 vCPUs (Intel Xeon).", "VASP, rVV10 single point with band energies (8 atoms, 256 k-points, bands at 143 k-points): 3.7 min on 16 vCPUs (Intel Xeon).", "Together these used 9.4 vCPU-hours."]}}